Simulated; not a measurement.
{"molecule": "Ta(NtBu)(NEt2)2", "what": "The cross section and rate for the ionisation of (tert-butylimido)bis(diethylamido)tantalum by electrons, with its polarisability, in the gas", "formula": "C12H29N3Ta", "ligands": {"NtBu": "tert-butylimido", "NEt2": "diethylamido"}, "about": "Each species is calculated as one molecule in vacuum, in its lowest form found. Molecules are chosen to fill series, and some have never been made.", "series": ["The ions of Ta(NtBu)X2, in the gas", "The ions of Ta(NtBu)(NEt2)ₙ, in the gas"], "method": {"structure": "The lowest form found of the neutral, a doublet, from starts that the learned potential OrbMol-v2 proposed. It was relaxed in ωB97X-D3(BJ), in PySCF.", "cross_section": "The binary-encounter-Bethe (BEB) model of Kim and Rudd (Phys. Rev. A 50, 3954), a formula with no fitted constant, on the binding and kinetic energies of Hartree–Fock orbitals from PySCF 2.15.1. Those are in def2-TZVP. The level with the largest share (92%) of the orbital that ωB97X-D3(BJ)'s ion lacks is moved to ωB97M-V's vertical ionisation energy, as is any that lies above that, and the others keep Hartree–Fock's energies, which are often too deep. The rates depend strongly on those levels, so they're rougher than the peak. It's the total over all the ions that a collision gives, but leaves out excitation followed by autoionisation. Orbitals of like energies are listed together. Atoms beyond Ne have that basis uncontracted, and SBKJC core potentials, after Huo and Kim (Chem. Phys. Lett. 319, 576). Ionisation from those cores is left out.", "on_G₀W₀'s_levels": "The same sum, on ωB97X-D3(BJ)'s orbitals in that basis, with their binding energies from PySCF's G₀W₀ (density-fitted, by analytic continuation), and with no level moved. Each estimates a band of the photoelectron spectrum, without spin–orbit coupling, though beyond about 20 eV a real band often breaks up into satellites. Levels that DFT puts deeper than 40 eV only keep DFT's energies, and are marked so. A level's make-up is Löwdin's, in the free atoms' orbitals. Each spin has levels of its own, which only roughly stand for the ion's multiplets.", "dipole_and_polarisability": "ωB97M-V without its VV10 term, in PySCF, with all electrons in x2c-TZVPPall and diffuse functions. The polarisability is the electronic part alone, from the dipole in small static fields."}, "checks_against_measurements": ["On 1 measured peak cross section of a transition metal's compound, BEB on Hartree–Fock's levels is off by 0.30 Å² (2.0%), but that is too few to judge. BEB on G₀W₀'s levels is off by 9.7%.", "The rates, and the cross sections away from the peak, aren't checked.", "On 23 measured first photoelectron bands of transition metals' compounds (mostly closed shells), G₀W₀ is off by a mean of 0.25 eV (2.6%) and at most 0.7 eV, which passes the limit of 5% that was set beforehand. Their deeper levels aren't checked.", "On 16 measured polarisabilities (of hydrides, halides, three metallocenes and OsO4), ωB97M-V is off by a mean of 0.31 Å³ (3.6%), which passes the limit of 6% that was set beforehand, as do its trends. It had no case like this one, so this counts as unchecked."], "vertical_ionisation_energy_eV": {"ωB97M-V": 6.2, "PBE0-D3(BJ)": 6.13, "r²SCAN-D4": 6.16, "B2GP-PLYP-D3(BJ)": 6.0}, "Hartree–Fock_orbitals_[binding_eV,kinetic_eV,electrons]": [[7.8, 29.0, 1, "moved to the ionisation energy"], [8.9, 39.0, 2], [9.3, 43.4, 1], [9.5, 40.7, 2], [9.8, 40.2, 2], [10.0, 40.7, 1], [12.0, 39.9, 2], [12.6, 35.0, 6], [12.9, 38.7, 2], [13.1, 32.9, 4], [13.5, 30.9, 4], [13.9, 31.1, 6], [14.3, 27.9, 6], [14.7, 30.3, 4], [15.1, 33.2, 2], [15.3, 29.6, 2], [15.8, 28.2, 6], [16.0, 27.1, 2], [16.2, 30.7, 2], [17.0, 28.4, 4], [17.4, 28.2, 3], [17.7, 27.8, 1], [18.1, 26.1, 2], [19.3, 40.1, 2], [21.3, 37.0, 4], [23.3, 35.3, 4], [24.8, 34.7, 4], [25.8, 45.4, 2], [26.1, 40.0, 4], [28.0, 36.3, 4], [30.6, 41.6, 2], [32.3, 45.6, 4], [47.4, 47.6, 1], [48.9, 45.7, 3], [49.7, 45.6, 2], [87.6, 35.9, 2], [305.5, 435.9, 24], [422.3, 601.9, 6]], "BEB_cross_section_Å²": {"8 eV": 0.399, "10 eV": 1.11, "12 eV": 2.5, "15 eV": 5.99, "20 eV": 15.1, "30 eV": 28.8, "50 eV": 40.4, "70 eV": 42.9, "100 eV": 41.9, "200 eV": 33.3, "500 eV": 19.5, "1000 eV": 11.8}, "its_peak": {"eV": 75, "Å²": 43.0}, "BEB_rate_coefficient_for_Maxwellian_electrons_m³_per_s": {"kT = 2 eV": {"value": 1.7e-15, "with_the_methods'_highest_and_lowest_ionisation_energies": [1.7e-15, 1.9e-15]}, "kT = 3 eV": {"value": 1e-14, "with_the_methods'_highest_and_lowest_ionisation_energies": [1e-14, 1.1e-14]}, "kT = 5 eV": {"value": 5.8e-14, "with_the_methods'_highest_and_lowest_ionisation_energies": [5.8e-14, 5.9e-14]}, "kT = 10 eV": {"value": 2.9e-13, "with_the_methods'_highest_and_lowest_ionisation_energies": [2.9e-13, 3e-13]}}, "on_G₀W₀'s_levels": {"G₀W₀_levels_[binding_eV,kinetic_eV,electrons,make-up]": [[6.3, 28.0, 1, "60% Ta 5d, 30% Ta 6s"], [8.0, 43.4, 2, "70% N 2p"], [8.2, 42.2, 2, "69% N 2p"], [8.6, 41.5, 2, "54% N 2p, 24% Ta 5d"], [8.8, 40.6, 2, "54% N 2p, 22% Ta 5d"], [10.9, 41.3, 2, "34% C 2p, 30% N 2p"], [11.6, 35.7, 6, "53% C 2p, 26% H 1s"], [11.7, 40.5, 2, "42% C 2p, 26% N 2p"], [12.2, 32.8, 4, "50% C 2p, 40% H 1s"], [12.6, 31.9, 4, "56% C 2p, 37% H 1s"], [12.9, 32.5, 4, "58% C 2p, 31% H 1s"], [13.2, 30.5, 4, "56% C 2p, 36% H 1s"], [13.4, 27.6, 4, "59% C 2p, 34% H 1s"], [13.5, 32.2, 2, "59% C 2p, 25% H 1s"], [13.8, 29.8, 2, "59% C 2p, 34% H 1s"], [14.0, 32.2, 4, "60% C 2p, 22% H 1s"], [14.5, 29.9, 4, "64% C 2p, 24% H 1s"], [14.7, 27.5, 4, "64% C 2p, 25% H 1s"], [14.8, 31.7, 2, "50% C 2p, 22% H 1s"], [15.6, 28.7, 4, "58% C 2p, 22% H 1s"], [16.0, 28.9, 4, "56% C 2p, 20% H 1s"], [16.5, 27.6, 2, "55% C 2p, 24% H 1s"], [17.0, 39.5, 2, "33% C 2p, 22% H 1s"], [18.9, 37.7, 4, "30% H 1s, 29% C 2p"], [20.7, 36.3, 4, "36% C 2s, 32% H 1s"], [21.8, 35.5, 4, "47% C 2s, 33% H 1s"], [22.0, 47.7, 2, "32% N 2s, 22% C 2p"], [22.8, 40.2, 4, "42% C 2s, 26% H 1s"], [24.3, 37.3, 4, "57% C 2s, 26% H 1s"], [25.8, 41.8, 2, "50% C 2s"], [27.2, 46.0, 4, "38% N 2s, 32% C 2s"], [43.8, 46.4, 3, "98% Ta 5p", "DFT's"], [44.3, 45.6, 3, "95% Ta 5p", "DFT's"], [78.3, 36.4, 2, "96% Ta 5s", "DFT's"], [279.6, 435.5, 24, "99% C 1s", "DFT's"], [391.2, 601.4, 6, "100% N 1s", "DFT's"]], "BEB_cross_section_Å²": {"8 eV": 0.367, "10 eV": 1.88, "12 eV": 3.78, "15 eV": 9.09, "20 eV": 20.2, "30 eV": 35.7, "50 eV": 47.7, "70 eV": 49.9, "100 eV": 48.2, "200 eV": 37.8, "500 eV": 21.9, "1000 eV": 13.2}, "its_peak": {"eV": 71, "Å²": 49.9}, "BEB_rate_coefficient_for_Maxwellian_electrons_m³_per_s": {"kT = 2 eV": 2.5e-15, "kT = 3 eV": 1.5e-14, "kT = 5 eV": 7.9e-14, "kT = 10 eV": 3.7e-13}, "agreement": "Its first level, at 6.33 eV, is 2% above ωB97M-V's vertical ionisation energy. Its peak is 16% above that on Hartree–Fock's levels, and its rate at kT = 3 eV is 42% above theirs."}, "in_ωB97M-V": {"dipole_moment_D": 2.72, "mean_polarisability_Å³": 33.6}, "atoms_in_ωB97X-D3(BJ)_Å": "Ta 0.000 0.000 0.000; C -1.248 -3.190 2.024; C 0.061 -2.394 2.141; C 0.161 -1.765 3.541; C 1.261 -3.323 1.903; N 0.062 -1.351 1.147; H -1.291 -3.995 2.775; H -1.333 -3.640 1.023; H -2.113 -2.524 2.175; H 0.183 -2.539 4.325; H -0.702 -1.108 3.728; H 1.079 -1.161 3.620; H 2.200 -2.750 1.954; H 1.194 -3.785 0.906; H 1.298 -4.125 2.659; C 0.287 -2.920 -1.964; C 0.122 -1.646 -2.776; N 0.089 -0.462 -1.937; C 0.133 0.803 -2.664; C -1.106 1.111 -3.504; H 1.222 -2.894 -1.385; H -0.540 -3.036 -1.248; H 0.305 -3.800 -2.626; H -0.802 -1.714 -3.381; H 0.958 -1.552 -3.498; H 0.277 1.628 -1.929; H 1.040 0.844 -3.296; H -1.038 2.117 -3.950; H -2.018 1.063 -2.886; H -1.219 0.388 -4.326; C -2.433 1.257 2.663; C -1.051 1.752 2.243; N -0.821 1.645 0.798; C -1.365 2.771 0.039; C -0.430 3.979 -0.005; H -2.541 0.191 2.406; H -3.235 1.812 2.152; H -2.581 1.372 3.749; H -0.908 2.801 2.564; H -0.282 1.166 2.768; H -2.341 3.069 0.464; H -1.589 2.446 -0.991; H -0.891 4.819 -0.550; H -0.182 4.327 1.009; H 0.517 3.718 -0.506", "run_times": ["ωB97X-D3(BJ) relaxations of a neutral species, with its vibrations, and its single points in four functionals and with spin–orbit coupling, and its ions at that structure, its Hartree–Fock orbitals and its dipole in small fields, in PySCF (45 atoms): 5,483 s on 32 vCPUs (AMD EPYC).", "ωB97X-D3(BJ) single points of a neutral and its cation, with the neutral's Hartree–Fock orbitals and G0W0 levels, in PySCF (45 atoms): 2,726 s on 32 vCPUs (Intel Xeon)."]}